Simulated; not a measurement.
{"property": "capture of carriers at a defect's level", "host": "monoclinic HfO₂", "formula": "HfO2", "space_group": "P2_1/c", "defect": "Sc on a site of Hf next to Sn on a site of Hf", "symbol": "Sc_Hf–Sn_Hf", "level": "(-1/-2)", "series": ["Capture at the levels of Sc_Hf–Sn_Hf in monoclinic HfO₂", "Capture at the (-1/-2) level of Sc_Hf in monoclinic HfO₂, alone and with a neighbouring defect", "Capture at the (-1/-2) level of Sn_Hf in monoclinic HfO₂, alone and with a neighbouring defect"], "method": "Every value is calculated by DFT, and not measured, in our plane-wave PAW DFT code. Each is under its method's name: the screened hybrid HSE06; DD-r²SCAN, which is r²SCAN with a share of 1/ε∞ = 0.22 of unscreened exact exchange; the middle-range hybrid HISS; or plain r²SCAN, whose gap is too narrow. The cell has 144 sites, on r²SCAN's lattice, with one mean-value k-point and smooth cutoffs centred on 510 eV (HSE06 and HISS) and 540 eV (DD-r²SCAN and r²SCAN). Each charge's start came from a search of many sites, shapes and spins in r²SCAN and HSE06, on an earlier build. HSE06 relaxed those starts. To find two states that a downhill path joins, one charge's structure is then given the other charge and relaxed. Each method relaxed both states at those spins, and followed each along the line through the minima, with closed shells kept unpolarised. Lower electronic states were searched for at both minima's structures, and not at the other points. The points take a looser SCF tolerance than the default, which moved a test's energy by under 0.2 meV. Where the carrier leaves its orbital on the defect, the difference of the two curves is extended as a straight line. Levels have Kumagai and Oba's correction (Phys. Rev. B 89, 195205), and count from that method's own band edges. The ions beyond the cell are added, as a second vibration that a point charge displaces, to the relaxation energies, Huang–Rhys factors, light, barriers and cross-sections. Cross-sections follow Alkauskas, Yan and Van de Walle (Phys. Rev. B 90, 075202), on each method's anharmonic curves. All take HSE06's electron–phonon coupling with the bands within 26 meV of the edge, uncorrected for the cell's charge, and a point charge's Sommerfeld factor at HSE06's harmonic mean mass. That analysis is by our own code. There is no spin–orbit coupling, dispersion term, vibrational entropy or narrowing of the gap by vibrations.", "lab_check": {"result": "This kind missed most of the marks that were set before it was compared with measurements. Only its levels passed. The figures are HSE06's, mostly for Si, Ge and GaN, and no gate oxide or silicon nitride was checked.", "levels": "Passed in HSE06 and DD-r²SCAN, and missed in the other two. 55 of 57 were found, and missed by 0.13 eV on average (10% of the gap), and by up to 0.67. DD-r²SCAN's missed by 0.13, HISS's by 0.18 and r²SCAN's by 0.28. Differences within a host missed by 0.14 eV, which is 90% of their mean size, though those over 0.2 eV had the right sign in 93% of pairs. The only three in oxides (Ga₂O₃ and ZnO) were all about 0.4 eV too shallow (34 to 71% of their depth). HSE06's gaps of GaN and AlN are 8% too narrow, and the other hybrids' 5 to 16% too wide. Oxides' gaps may be further off.", "relaxation_energies": "Missed. 20 were too large by 0.17 eV on average (53% of the measured mean), as an offset and not a factor, and the other hybrids' were larger still. In GaN about 0.07 eV of that comes from how the measured ones are defined. Changes within a host were good to 28%, and those over 0.1 eV had the right sign in 96% of pairs. Ten phonon energies were 37% too low, largely as they leave out the ions beyond the cell.", "light": "Missed. All 16 energies were too low, by 0.45 eV on average (17%; DD-r²SCAN's missed by 12% and HISS's by 11%) and by up to 1.3 in ZnO, though changes over 0.2 eV within a host all had the right sign. Ten widths in GaN were within 11% on average, but their order was unreliable.", "cross_sections": "Missed badly. 30 of 44 got a value. The 16 that release under three times their relaxation energy were off by a median factor of 10, and by up to 10⁵. The other 14 were off by a median factor of about 6,000, and by up to 10¹⁰ or more, nearly all too low, as were all 7 at attractive centres.", "barriers": "Missed. The cross-sections' own had a value for only 11, which missed by 0.02 eV on average, or as much as their size. Of the 16 classical barriers on the curves, 8 were under 0.1 eV, and the rest were 0.12 to 2.3 eV. So a high barrier or a small cross-section here doesn't show that the real capture is slow."}, "known_error": "A random sample, of 69 levels of 25 defects, was repeated in HSE06 in a cell about twice as large, at one k-point. In gaps over 2 eV the levels moved by 0.3% of the gap on average, the relaxation energies by 1.5% of their mean and the barriers by 5% of theirs. In narrower gaps those were 1.3%, 7% and 27%, the last mostly in a few cases. Cross-sections typically moved under twofold, but at worst by over 10⁵ (in Ge). By the later, fuller set of those repeats, about one in nine distances between the minima, and one in seven Huang–Rhys factors, moved by 10% or more. Searching 26 crossings in all coordinates changed their barriers by about 20% of their mean, and lowered 5 by over 0.1 eV. In a small cell, VASP's HSE06 repeated 172 sums of the two relaxation energies to 0.3% of their mean in the wider gaps, and to 0.5% in the narrower. In one more it ended in another electronic state, and was 55% higher. A barrier that rests on an extended curve is rough. Searching 61 defects again, with three times the random moves, found a lower state at 7 of their 183 stable charges (4%).", "definitions": "Q is the mass-weighted distance along the straight line from the higher charge's minimum (x = 0) to the lower's (x = 1). A charge's relaxation energy is its energy at the other's structure above its own minimum. Its phonon energy is from the cell's curvature along Q about that minimum, and its Huang–Rhys factor counts the phonons in its relaxation. A barrier on the curves is the least classical energy at which the two states meet, with the carrier at its band's edge. Tunnelling or a crossing off the line can make a real activation energy far lower, and a repulsive centre's field adds to it. Marcus's is (released − λ)²/4λ, for the mean relaxation energy λ, where the two are within twofold. A capture is inverted if it releases more than the final charge's relaxation energy. Light's energies are vertical ones, between the level and that band's edge. They're given where they lie in the gap and both charges keep the carrier on the defect, and don't show that it glows. A width is at half height, for a Gaussian. It takes one vibration along the line for all those in the cell, and so is narrower than they would give wherever soft and stiff ones both take part. A cross-section is for direct capture by many phonons alone, into one final structure, and is the coefficient over √(3kT/m), with the density-of-states mass. It leaves out capture through excited or hydrogen-like states, other vibrations, Auger capture and light, so a real one can be far larger. The carrier is taken to be in its band, though many oxides trap holes by themselves. A host's atom between the sites, with an empty site beside it, has sometimes just swung aside by about 1 Å, with its bonds whole. A small v is a vacancy.", "notes_with_values_in_HSE06_unless_they_name_another_method": ["In this host HSE06 traps a hole with no defect, about 0.11 eV from its band's edge. So a defect binds one only by as much as its level is deeper than that.", "Some of these results are doubtful; see the notes after them."], "band_gap_eV": {"HSE06": 5.72, "DD-r²SCAN": 6.58, "HISS": 6.58, "r²SCAN": 4.59}, "level_above_valence_band_eV": {"HSE06": 4.92, "DD-r²SCAN": 5.48, "HISS": 5.69, "r²SCAN": 4.14}, "distance_between_the_minima_u½Å": {"HSE06": 2.2, "DD-r²SCAN": 2.33, "HISS": 2.4, "r²SCAN": 2.05}, "longest_move_of_an_atom_Å": {"HSE06": 0.21, "DD-r²SCAN": 0.23, "HISS": 0.24, "r²SCAN": 0.19}, "part_of_each_relaxation_energy_from_ions_beyond_the_cell_eV": 0.28, "states": [{"charge": -1, "net_spin_μB": 0, "structure_in_HSE06": "One Sc lies on a 7-fold site of Hf, with 7 O at 2.04 to 2.33 Å. One Sn lies on a 7-fold site of Hf, with 7 O at 2.00 to 2.43 Å. Those two atoms are 3.84 Å apart.", "relaxation_energy_eV": {"HSE06": 1.38, "DD-r²SCAN": 1.49, "HISS": 1.58, "r²SCAN": 1.23}, "phonon_energy_meV": {"HSE06": 48, "DD-r²SCAN": 48, "HISS": 49, "r²SCAN": 48}, "Huang_Rhys_factor": {"HSE06": 26.0, "DD-r²SCAN": 28.0, "HISS": 30.0, "r²SCAN": 23.0}}, {"charge": -2, "net_spin_μB": 1, "structure_in_HSE06": "One Sc lies on a 7-fold site of Hf, with 7 O at 2.01 to 2.40 Å. One Sn lies on a 7-fold site of Hf, with 7 O at 2.03 to 2.55 Å. Those two atoms are 3.80 Å apart.", "relaxation_is_a_rough_one_from_an_extended_curve_in": "HSE06, DD-r²SCAN, HISS and r²SCAN", "relaxation_energy_eV": {"HSE06": 1.13, "DD-r²SCAN": 1.21, "HISS": 1.31, "r²SCAN": 0.92}, "phonon_energy_meV": {"HSE06": 39, "DD-r²SCAN": 39, "HISS": 39, "r²SCAN": 38}, "Huang_Rhys_factor": {"HSE06": 25.0, "DD-r²SCAN": 27.0, "HISS": 30.0, "r²SCAN": 20.0}}], "electron_capture": {"reaction": "Sc_Hf–Sn_Hf(-1) + e⁻ → Sc_Hf–Sn_Hf(-2)", "centre": "repulsive", "energy_released_eV": {"HSE06": 0.8, "DD-r²SCAN": 1.1, "HISS": 0.88, "r²SCAN": 0.44}, "barrier_rests_on_an_extended_curve_in": "HSE06, DD-r²SCAN, HISS and r²SCAN", "barrier_on_the_curves_eV": {"HSE06": 0.03, "DD-r²SCAN": 0.0, "HISS": 0.04, "r²SCAN": 0.08}, "Marcus's_barrier_eV": {"HSE06": 0.04, "DD-r²SCAN": 0.01, "HISS": 0.05, "r²SCAN": 0.09}, "absorbed_light_that_frees_the_carrier_eV": {"HSE06": 2.18, "DD-r²SCAN": 2.59, "HISS": 2.47, "r²SCAN": 1.67}, "direct_multiphonon_cross_section_at_300_K_cm²": {"HSE06": 2.2e-16, "DD-r²SCAN": 5.9e-16, "HISS": 1.5e-16, "r²SCAN": 3.9e-17}, "its_range_among_the_hybrids_in_decades": 0.6, "in_HSE06": {"coupling_eV_per_u½Å": 0.073, "coupling_taken_at": "Sc_Hf–Sn_Hf(-2)", "Sommerfeld_factor_at_300_K": 0.009, "coefficient_at_300_K_cm³_per_s": 2.1e-09, "cross_section_cm²": {"150 K": 5.3e-17, "450 K": 4.2e-16}, "its_activation_energy_near_300_K_eV": 0.05}}, "hole_capture": {"reaction": "Sc_Hf–Sn_Hf(-2) + h⁺ → Sc_Hf–Sn_Hf(-1)", "centre": "attractive", "energy_released_eV": {"HSE06": 4.92, "DD-r²SCAN": 5.48, "HISS": 5.69, "r²SCAN": 4.14}, "barrier_on_the_curves_eV": {"HSE06": "over 2.5", "DD-r²SCAN": "over 2.5", "HISS": "over 2.5"}, "Marcus's_barrier_eV": {"HSE06": "over 2.5", "DD-r²SCAN": "over 2.5", "HISS": "over 2.5", "r²SCAN": 2.19}, "emitted_light_eV": {"HSE06": 3.54, "DD-r²SCAN": 3.99, "HISS": 4.11, "r²SCAN": 2.91}, "its_width_at_0_K_eV": {"HSE06": 0.61, "DD-r²SCAN": 0.63, "HISS": 0.64, "r²SCAN": 0.59}, "doubts_on_the_cross_section": "In HSE06 the capture releases over three times its relaxation energy, where one vibration gives far too little, and other routes usually take over. An attractive centre often captures much faster through its hydrogen-like states.", "direct_multiphonon_cross_section_at_300_K_cm²": {"HSE06": "under 1e-24", "DD-r²SCAN": "under 1e-24", "HISS": "under 1e-24", "r²SCAN": "under 1e-24"}, "in_HSE06": {"coupling_eV_per_u½Å": 0.0064, "coupling_taken_at": "Sc_Hf–Sn_Hf(-2)", "Sommerfeld_factor_at_300_K": 30.0}}, "agreement_between_methods": {"the_level_lies": {"in the gap's upper half": "HSE06, DD-r²SCAN, HISS and r²SCAN"}, "the_lower_barrier_on_the_curves_is": {"the electron's": "HSE06, DD-r²SCAN, HISS and r²SCAN"}, "the_electron's_capture_is": {"not inverted": "HSE06, DD-r²SCAN, HISS and r²SCAN"}, "the_hole's_capture_is": {"inverted": "HSE06, DD-r²SCAN, HISS and r²SCAN"}, "range_of_λ_among_the_hybrids_as_percent_of_its_mean": 14}, "atoms_in_HSE06": {"orbital_that_takes_the_carrier": "By Löwdin's projections at x = 0.5 and one k-point, which can make like atoms differ, it has 45% on Sn1 (mostly s) and 6% on O4 (mostly p), and 5% on the half of the atoms that is furthest from the defect.", "bonds_and_near_distances_that_change_most_Å_from_-1_to_-2": ["O6–Sn1 2.136 → 2.413", "O4–Sn1 2.100 → 2.308", "O9–Sn1 2.203 → 2.364", "Hf1–O4 2.308 → 2.165", "O13–Sn1 2.432 → 2.549", "Hf2–O6 2.281 → 2.191"], "columns": "atom | place at x = 0, in Å from the defect's middle | move to x = 1, in Å | moments at x = 0 and 1, in μB | Bader charges likewise", "nearest_atoms": ["Sc1 | 1.41 -1.28 -0.26 | 0.01 -0.02 -0.01 | 0.00 0.01 | 2.18 2.17", "Sn1 | -1.41 1.28 0.26 | 0.08 0.00 -0.02 | 0.00 0.41 | 2.61 2.08", "O1 | 0.29 0.25 0.51 | 0.11 0.00 0.01 | 0.00 0.06 | -1.34 -1.35", "O2 | -0.33 2.82 -0.53 | 0.04 0.09 -0.02 | 0.00 0.06 | -1.35 -1.35", "O3 | -0.31 -2.35 -0.54 | -0.01 0.00 0.00 | 0.00 0.00 | -1.35 -1.36", "O4 | -2.12 -0.08 -1.18 | -0.06 -0.14 -0.12 | 0.00 0.08 | -1.38 -1.39", "O5 | -0.70 1.99 2.12 | 0.01 0.01 0.04 | 0.00 0.04 | -1.36 -1.36", "O6 | -3.00 2.41 1.14 | -0.13 0.11 0.13 | 0.00 0.05 | -1.39 -1.40", "O7 | 0.68 -0.60 -2.15 | 0.00 -0.01 -0.01 | 0.00 0.00 | -1.35 -1.36", "O8 | 2.10 -2.75 1.20 | 0.00 0.00 0.00 | 0.00 0.00 | -1.41 -1.41", "O9 | -2.54 -0.23 1.41 | -0.08 -0.07 0.04 | 0.00 0.05 | -1.39 -1.39", "O10 | 3.03 -0.14 -1.24 | 0.00 0.00 0.00 | 0.00 0.00 | -1.41 -1.42", "O11 | 2.54 -2.85 -1.45 | 0.00 -0.01 0.00 | 0.00 0.00 | -1.40 -1.41", "O12 | 2.60 -0.20 1.43 | 0.06 0.01 0.03 | 0.00 0.01 | -1.40 -1.40", "O13 | -2.64 2.42 -1.50 | -0.04 0.05 -0.06 | 0.00 0.04 | -1.39 -1.39", "Hf1 | -1.00 -1.69 -2.39 | -0.03 0.01 -0.01 | 0.00 0.01 | 2.76 2.76", "Hf2 | -1.88 3.49 2.81 | -0.03 -0.01 0.00 | 0.00 0.01 | 2.77 2.75", "Hf3 | -4.12 0.90 2.37 | 0.01 0.01 -0.01 | 0.00 0.02 | 2.77 2.77"]}, "curves_in_HSE06": {"columns": "x | Q in u½Å | the cell's energy in eV above its own minimum, of Sc_Hf–Sn_Hf(-1) | of Sc_Hf–Sn_Hf(-2). Brackets mark a point that the curve leaves out, as one charge's electrons are changing their state there or before it, and a dash one that wasn't obtained.", "points": ["-1.20 | -2.63 | 2.640 | –", "-0.92 | -2.02 | 1.433 | –", "-0.63 | -1.39 | 0.629 | –", "-0.34 | -0.74 | 0.165 | (1.202)", "0.00 | 0.00 | 0.000 | (0.792)", "0.25 | 0.55 | 0.079 | 0.477", "0.50 | 1.10 | 0.301 | 0.219", "0.75 | 1.65 | 0.644 | 0.055", "1.00 | 2.20 | 1.094 | 0.000", "1.40 | 3.08 | 1.999 | 0.139", "1.83 | 4.03 | 3.200 | 0.592", "2.28 | 5.03 | 4.682 | 1.389", "2.77 | 6.11 | 6.488 | 2.589"]}, "host_crystal": {"primitive_cell_Å": ["5.1136 0.0000 -0.0068", "0.0000 5.1816 0.0000", "-0.8647 0.0000 5.2237"], "supercell_matrix": [[-1, 2, -1], [1, 2, 1], [2, -1, -1]], "nearest_image_Å": 12.4, "means_over_directions_in_r²SCAN": {"optical_permittivity": 4.55, "static_permittivity": 17.6, "mean_longitudinal_optical_phonon_meV": 83}, "masses_of_one_band_and_valley_in_HSE06": {"electron": {"density_of_states": 1.6, "harmonic_mean": 1.3}, "hole": {"density_of_states": 3.1, "harmonic_mean": 2.7}}}, "notes_on_the_results": {"notes_with_values_in_HSE06_unless_they_name_another_method": ["This Sc_Hf–Sn_Hf(-1) lies 0.02 eV above the lowest that was found at that charge. The level between the two charges' lowest states is at 4.94 eV from the valence band's edge.", "Sc_Hf–Sn_Hf(-2) is never the lowest charge (a negative U), by at least 0.23 eV: -1 and -3 are equal at 4.71 eV from the valence band's edge.", "In the search for starts this pair at -2 lay above its separated parts at every Fermi level, so there it isn't bound, and would last only while they can't move."]}, "run_times": ["HSE06 relaxation and search for lower electronic states in our DFT code, 3 runs (144 atoms): 29 to 31 s each on one H100.", "HSE06 in our DFT code: both charges' relaxations, the points of both curves, and the searches for lower electronic states (144 atoms): 198 s on one H100.", "HSE06 relaxation of the perfect supercell, and band edges in the primitive cell, in our DFT code (144 atoms): 19 s on one H200.", "HSE06 electron–phonon couplings with the band edges in our DFT code (144 atoms): 152 s on one H100.", "DD-r²SCAN in our DFT code: both charges' relaxations, the points of both curves, and the searches for lower electronic states (144 atoms): 250 s on one H100.", "DD-r²SCAN relaxation of the perfect supercell, and band edges in the primitive cell, in our DFT code (144 atoms): 17 s on one H200.", "HISS in our DFT code: both charges' relaxations, the points of both curves, and the searches for lower electronic states (144 atoms): 257 s on one H100.", "HISS relaxation of the perfect supercell, and band edges in the primitive cell, in our DFT code (144 atoms): 49 s on one H200.", "r²SCAN in our DFT code: both charges' relaxations, the points of both curves, and the searches for lower electronic states (144 atoms): 1,113 s on 32 vCPUs (AMD EPYC 9755).", "r²SCAN relaxation of the perfect supercell, and band edges in the primitive cell, in our DFT code (144 atoms): 20 s on 32 vCPUs (AMD EPYC)."]}